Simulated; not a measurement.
{"formula": "BaAgIn2Sn", "space_group": "Imm2", "property": "Bader charges", "method": {"name": "r²SCAN, with Bader's analysis of the density", "program": "our DFT code", "known_error": "In our tests on over 100 crystals, our DFT code's and VASP's mean charges of an element differed by 0.01 e in the median, and by about 0.3 e at most, in perchlorates, where our DFT code's match a calculation with all the electrons."}, "notes": ["Sites are numbered by element in the order of the structure's list, and are given only where an element's atoms differ by 0.05 e or more.", "A Bader charge is not an oxidation state: in a salt it's usually smaller, and in an alloy it also counts how the atoms share the space.", "Our own script averages the atoms' charges, and gives any maximum of the density on a bond between two like atoms of a non-metal or metalloid to those atoms.", "Electrons between the atoms, as in an electride, count as an atom's unless the density has a maximum there.", "The values leave out spin–orbit coupling."], "structure": {"cell": {"a": 4.766, "b": 4.911, "c": 12.183}, "sites": [["Ba", "2a", 0, 0, 0], ["Ag", "2b", 0, 0.5, 0.2534], ["In", "2a", 0, 0, 0.6216], ["In", "2b", 0, 0.5, 0.7467], ["Sn", "2a", 0, 0, 0.3849]], "relaxed_in": "r²SCAN", "starting_structure": "a calculated one from the Alexandria database"}, "values": {"mean_charges_e": {"Ba": 1.26, "Ag": -0.43, "In": -0.13, "Sn": -0.58}, "charges_of_unlike_sites_e": {"In1": -0.23, "In2": -0.03}, "mean_basin_volumes_Å3": {"Ba": 29.2, "Ag": 25.9, "In": 27.6, "Sn": 32.4}}, "ground_state": {"method": "r²SCAN", "program": "our DFT code", "energy_above_hull_meV_per_atom": 36, "magnetic_order": "none"}, "notes_on_the_results": {"notes": ["The remaining notes are on the crystal's structure and ground state.", "The crystal lies 36 meV per atom above another structure of this formula, one from OQMD in space group I4mm."]}, "run_times": {"this_property": ["Our DFT code, r²SCAN single point with Bader charges (5 atoms, 768 k-points): 37 s on 4 vCPUs (Intel Xeon)."]}}